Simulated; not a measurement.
{"formula": "CrW2Se2S4", "space_group": "R3m", "property": "piezoelectric response", "method": {"name": "PBEsol+U (U = 2.8 eV on Cr and 6.2 eV on W), from the Berry phases and stresses of strained cells, the Born charges and the vibrations at Γ, at 0 K, in its magnetic order", "program": "dft", "known_error": "In our tests of r²SCAN on three crystals like wurtzite, d₃₃ was 2 to 20% from the measured one, and a soft crystal's coefficients, or those whose electrons' and atoms' parts largely cancel, can be much further off; none of those tests was on a magnet or was in PBEsol+U."}, "notes": ["The coefficients are the independent ones of one domain, in Voigt's notation, with x along a and y in the plane of a and b. e is for a held strain, and d for a free crystal. Both change sign in the inverted crystal.", "The values leave out spin–orbit coupling.", "The remaining notes are on the crystal's structure and ground state.", "r²SCAN+rVV10 can choose the wrong magnetic order, or give one to a crystal that really has none."], "caution": "Some of these results are doubtful; see the notes after them.", "values": {"largest_longitudinal_e_C_per_m2": 0.73, "largest_longitudinal_d_pC_per_N": 6.3, "largest_shear_d_pC_per_N": 9.8, "size_of_hydrostatic_d_pC_per_N": 1.1, "largest_longitudinal_g_mV_m_per_N": 16.7, "largest_thickness_coupling_k2_percent": 1.2, "largest_shear_thickness_coupling_k2_percent": 1.5, "largest_clamped_film_e31f_C_per_m2": 0.52, "largest_harvesting_figure_GPa": 0.73, "e_C_per_m2": {"e11": -0.73, "e12": 0.52, "e13": 0.03, "e15": 0.0, "e24": 0.01, "e26": 0.34, "e31": 0.0, "e32": 0.0, "e33": 0.01, "e35": 0.0}, "d_pC_per_N": {"d11": -6.3, "d12": 4.8, "d13": 2.3, "d15": -0.4, "d24": 0.7, "d26": 5.8, "d31": 0.0, "d32": 0.0, "d33": 0.7, "d35": -0.3}, "elastic_constants_GPa": {"C11": 120, "C12": 1.2, "C13": 4.1, "C22": 107, "C23": 3.5, "C33": 19.0, "C44": 7.0, "C55": 6.9, "C66": 57.7, "C15": -0.6, "C25": 0.6, "C35": 0.0, "C46": 0.7}}, "structure": {"cell": {"a": 3.199, "c": 56.987}, "sites": [["Cr", "3a", 0, 0, 0], ["W", "3a", 0, 0, 0.2213], ["W", "3a", 0, 0, 0.4454], ["Se", "3a", 0, 0, 0.3053], ["Se", "3a", 0, 0, 0.3614], ["S", "3a", 0, 0, 0.0848], ["S", "3a", 0, 0, 0.1393], ["S", "3a", 0, 0, 0.5273], ["S", "3a", 0, 0, 0.5818]], "relaxed_in": "r²SCAN+rVV10", "starting_structure": "a calculated one from the Alexandria database"}, "ground_state": {"method": "r²SCAN+rVV10", "program": "dft", "energy_above_hull_meV_per_atom": 59, "magnetic_order": "antiferromagnetic"}, "notes_on_the_results": {"notes": ["Those differ slightly, which adds to the error of any difference between the runs, and can by itself fail a check.", "In r²SCAN+rVV10 the gap is under 0.3 eV, so the crystal was relaxed again in PBEsol+U, with a U of 2.8 eV on Cr and 6.2 eV on W. These results are for that crystal, and the structure that is given is the one from which it began. The new cell is 3.8% larger, with the space group Cm, and its gap on the k-mesh is 0.20 eV. Any axes, sites and symmetries in these results are that group's. Part of any difference from a crystal whose values are in another functional is then the functional's.", "The longitudinal e is largest in size along a, at −0.73 C/m². Of that, −0.50 comes from the electrons with the atoms held, and −0.23 from the atoms' shifts, to which the vibration at 249 cm⁻¹ (75% Cr and 25% Se, by kinetic energy) gives −0.16.", "A plate's most nearly longitudinal thickness vibration has a coupling k² of up to 1.2%, with the plate's normal along a. Along it, the static permittivity with the cell held is 41.7, and the stiffness against stretching is 120 GPa. A shear thickness vibration's k² is up to 1.5%, with the normal along (x, y, z) = (0.84, 0.55, 0.00). Its motion is along (x, y, z) = (−0.51, 0.86, 0.01), with an e of 0.55 C/m² in size and a stiffness at zero field of 56.3 GPa. The static permittivity along that normal is 39.0.", "In a film that its substrate holds in the plane, the transverse coefficient e₃₁,f, which is the charge on its faces for a stretch in the plane, is up to 0.52 C/m² in size, with the film's normal along a. With that normal, e₃₁,f is +0.52 C/m² for a stretch along (x, y, z) = (0.00, 1.00, 0.00), against +0.06 for one across that. Of the +0.52, +0.42 comes from the electrons with the atoms held, and +0.10 from the atoms' shifts, to which the vibration at 249 cm⁻¹ (75% Cr and 25% Se, by kinetic energy) gives +0.17. The harvesting figure e₃₁,f²/ε is up to 0.73 GPa, with the normal along a, where the film's relative permittivity is 42.2.", "In size, the largest longitudinal d is 6.3 pC/N, along a. The largest voltage coefficient g of a plate with electrodes on its faces, which is d over the free crystal's permittivity, both along its normal, is 16.7 mV m/N, along a. The largest shear coefficient of any cut is 9.8 pC/N in size, with the field along (x, y, z) = (0.85, 0.53, 0.00), and the shear in a plane that contains the field. The hydrostatic coefficient, which is the polarisation that an equal pressure on all sides gives, is 1.1 pC/N in size.", "A run warned that its k-mesh is coarse for the Berry phase, since the states at two neighbouring points overlap by only 0.67. So e and the figures that follow from it may be off, by an amount that we haven't tested.", "The lowest vibration at Γ, at 14 cm⁻¹, is too near zero to tell whether the crystal would distort.", "The remaining notes are on the crystal's structure and ground state.", "The crystal's relaxation began in space group P3m1 with 9 atoms in the primitive cell, and didn't keep that symmetry.", "Calculated moments can open a gap as narrow as this crystal's in one that is really a metal, as r²SCAN's do in TaSe₂, though a real gap may also be wider."]}, "run_times": {"this_property": ["r²SCAN+U+rVV10 single point, 4 runs (36 atoms, 16 k-points, spin-polarised): 16 to 58 s each on 16 vCPUs, summing to 2.3 min.", "r²SCAN+U+rVV10 search for the lowest filling of the orbitals (36 atoms, 9 k-points, spin-polarised, light settings): 92 s on 16 vCPUs (AMD EPYC).", "r²SCAN+U+rVV10 relaxation, 2 runs (36 atoms, spin-polarised): 81 s (140 k-points, 2 steps) and 2.5 min (60 k-points, 7 steps) on 16 vCPUs (AMD EPYC).", "PBEsol+U single point, 6 runs (36 atoms, 16 k-points, spin-polarised): 36 s to 1.9 min each on 4 vCPUs, summing to 6.5 min.", "PBEsol+U single point (36 atoms, 96 k-points, spin-polarised): 69 s on 16 vCPUs (AMD EPYC).", "PBEsol+U search for the lowest filling of the orbitals (36 atoms, 9 k-points, spin-polarised, light settings): 3.1 min on 16 vCPUs (AMD EPYC).", "PBEsol+U relaxation, 2 runs (36 atoms, spin-polarised): 32 s (60 k-points, 2 steps) and 86 s (36 k-points, 8 steps) on 16 vCPUs (AMD EPYC).", "PBEsol+U single point with band energies, 3 runs (36 atoms, 60 k-points, spin-polarised): from 87 s (bands at 25 k-points) to 4.0 min (bands at 71 k-points) on 16 vCPUs, summing to 7.0 min.", "PBEsol+U DFPT Γ-point phonons, permittivity and Born charges with their ground state (36 atoms, 60 k-points, spin-polarised): 9.0 h on 32 vCPUs (Intel Xeon).", "PBEsol+U DFPT permittivity and Born charges with their ground state (36 atoms, 240 k-points, further k-points of its own for the field's response, spin-polarised): 34 min on 32 vCPUs (Intel Xeon).", "PBEsol+U single point with Berry-phase polarisation, 4 runs (36 atoms, 168 k-points, spin-polarised): 2.1 to 3.1 min each on 16 vCPUs (Intel Xeon), summing to 9.9 min.", "PBEsol+U single point with Berry-phase polarisation, 3 runs (36 atoms, 168 k-points, spin-polarised): 2.2 to 3.5 min each on 32 vCPUs (Intel Xeon), summing to 8.0 min.", "PBEsol+U single point with Berry-phase polarisation, 2 runs (36 atoms, 168 k-points, spin-polarised): 22 to 42 min each on 32 vCPUs (Intel Xeon).", "Together these used 352 vCPU-hours."]}}